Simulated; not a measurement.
{"formula": "Ta2Se3S6", "space_group": "P-1", "property": "refractive index and optical absorption", "method": {"name": "r²SCAN+rVV10 by independent particles, moved to HSE06's gap, without excitons, local fields, phonons or spin–orbit coupling", "program": "dft", "known_error": "In our tests on 54 crystals with direct gaps over 1.2 eV, it missed the refractive index measured below the gap by 3% on average, while Abbe numbers were about a quarter too high, and absorption near the edge was often only half the measured."}, "notes": ["The onsets share the error of HSE06's gap. In our tests on 150 semiconductors to which it gave 1 to 4 eV, HSE06 missed the measured gap by 0.3 eV on average, and was up to about 1 eV too narrow in ionic ones.", "Coordinates of k are in the reciprocal axes of the conventional cell."], "caution": "The crystal's structure or ground state is in some doubt; see the notes after the results.", "structure": {"cell": {"a": 6.125, "b": 6.225, "c": 16.832, "alpha": 82.53, "beta": 87.18, "gamma": 61.82}, "sites": [["Ta", "2i", 0.1948, 0.1158, 0.4989], ["Ta", "2i", 0.3036, 0.3877, 0.9969], ["Se", "2i", 0.0428, 0.4721, 0.7039], ["Se", "2i", 0.3163, 0.0681, 0.7508], ["Se", "2i", 0.3303, 0.9354, 0.2017], ["S", "2i", 0.0001, 0.611, 0.0873], ["S", "2i", 0.122, 0.8983, 0.4101], ["S", "2i", 0.1445, 0.4764, 0.5746], ["S", "2i", 0.3736, 0.6679, 0.9105], ["S", "2i", 0.3576, 0.9709, 0.0688], ["S", "2i", 0.4846, 0.2024, 0.4203]], "relaxed_in": "r²SCAN+rVV10", "starting_structure": "a calculated one from the Alexandria database"}, "values": {"refractive_index_at_long_wavelengths": 3.06, "electronic_permittivity": 9.37, "refractive_index_at_589_nm": 3.79, "refractive_index_at_589_nm_by_polarisation": {"at 19° from b": 3.12, "at 34° from c": 3.87, "at 30° from a": 4.29}, "birefringence_at_long_wavelengths": 0.529, "birefringence_at_589_nm": 1.176, "abbe_number": null, "onset_of_direct_absorption_at_1_per_μm_eV": 1.46, "onset_above_band_gap_eV": 0.24, "onset_of_direct_absorption_at_10_per_μm_eV": 1.67, "direct_absorption_at_589_nm_per_μm": 29, "efficiency_of_an_ideal_solar_cell_0.5_μm_thick_by_direct_absorption_percent": 26.0}, "ground_state": {"method": "r²SCAN+rVV10", "program": "dft", "energy_above_hull_meV_per_atom": 86, "magnetic_order": "none"}, "notes_on_the_results": {"notes": ["Every transition is moved up by 0.48 eV, which makes the least direct gap 1.39 eV, as in HSE06. The band gap in HSE06 is 1.22 eV, and without phonons nothing is absorbed between the two.", "The transition across r²SCAN+rVV10's least direct gap, at the zone-boundary point k = (0.5, 0.5, 0), is forbidden or nearly so: its Kane energy 2|p|²/m is under 0.01 eV. The first transition at that point whose mean Kane energy is 1 eV or more lies 0.75 eV higher.", "Some polarisation reaches 1 per μm at 1.43 eV, and at 1.58 eV all of them do, a spread of 0.16 eV. The first polarisation lies at 37° from a and the last at 39° from c, 90° apart.", "Up to 8 eV, the mean ε₂, smoothed by 0.1 eV, has peaks of 10 at 2.2 eV and 6.1 at 6.8 eV.", "Light of 589 nm lies above the direct gap, so the index there is the real part of a complex one, which we haven't tested and which can change fast with the wavelength. The mean index doesn't rise from 656 nm to 486, where it is 3.92 and 2.95, so it has no Abbe number.", "Sunlight (AM1.5G) offers 38.9 mA/cm² above the band gap of 1.22 eV, of which a film 500 nm thick on a mirror, with no reflection at its front, absorbs 30.7 by direct transitions. With only the radiative loss of a perfect absorber with that gap, a film's efficiency would be 26.0%.", "The remaining notes are on the crystal's structure and ground state.", "At its size, the gap in r²SCAN+rVV10 is typically 20 to 40% too narrow, by our tests, and can be under half the real one."]}, "run_times": {"this_property": ["HSE06 single point with band energies (22 atoms, 24 k-points, bands at 6 k-points): 45 s on 32 vCPUs (AMD EPYC).", "HSE06 single point (22 atoms, 24 k-points): 38 s on 32 vCPUs (AMD EPYC).", "r²SCAN+rVV10 single point with independent-particle optics (22 atoms, 60 k-points, 232 bands, k·p interpolation between the k-points): 69 s on 16 vCPUs (AMD EPYC).", "r²SCAN+rVV10 single point with independent-particle optics (22 atoms, 60 k-points, 1 k-point for the optics, 53 empty bands): 44 s on 16 vCPUs (AMD EPYC).", "Together these used 74 vCPU-minutes."]}}